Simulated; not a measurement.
{"formula": "BaBiBSe4", "space_group": "P2_1/m", "property": "orbital make-up of the electronic states", "method": {"name": "r²SCAN+rVV10, with Löwdin's projections of the states", "program": "our DFT code", "known_error": "In our tests on 61 crystals, our DFT code and VASP agreed within 0.05 eV on a centre and 1 point on a share nine times in ten, but another choice of orbitals often changes a share by 10 to 60% of itself, and typically moves a centre by 0.1 eV, or by 0.3 for an early metal's d and 0.7 for a metal's p."}, "notes": ["Our DFT code projects the states on free atoms' orbitals, made orthogonal by Löwdin's method, and our own script averages over energy, so counts and shares are approximate.", "A shell's centre is the mean energy of the middle 80% of its filled states, over all its element's atoms, and its marks are the means around their 10% and 90% points. Its count includes its share of the bonds, so a formally empty shell has one too.", "Energies are from the valence-band top, and states are counted down to −17 eV. A shell may have gaps between its marks, so its centre is a mean and needn't be a level. Weight in a distant band can pull a mark far out, and the centre too.", "The shares of the highest filled and the lowest empty state are means over any states that are degenerate with them. Those within 0.3 eV can differ, since a flatter band nearby can outweigh that state.", "The rest of the states lies in shells that aren't named, such as most elements' outer s, or in no orbital, as between the atoms. Most metals' empty p shells aren't projected on, so their neighbours' counts and shares take in part of that weight.", "The empty d shell of Ba is projected on for the shares, and not for the counts.", "The d shell of Ba is wide enough to take in part of the neighbours' states, so its weight in the filled states can be too high.", "These states are calculated without spin–orbit coupling, which would split Ba 5p, Bi 6p and Se 4p.", "The remaining notes are on the crystal's structure and ground state.", "Without spin–orbit coupling, the gap in r²SCAN+rVV10 of a compound of Pb, Bi or Po can be far wider than the real one, as it is in PbTe and Bi₂Te₃.", "With spin–orbit coupling a gap in r²SCAN+rVV10 is usually too narrow, so it needn't be nearer the real one than the gap without."], "structure": {"cell": {"a": 6.606, "b": 6.713, "c": 8.621, "beta": 108.46}, "sites": [["Ba", "2e", 0.2136, 0.25, 0.4286], ["Bi", "2e", 0.2605, 0.25, 0.9582], ["B", "2e", 0.707, 0.25, 0.8086], ["Se", "2e", 0.8906, 0.25, 0.0549], ["Se", "2e", 0.8985, 0.25, 0.6555], ["Se", "4f", 0.4911, 0.5062, 0.2372]], "relaxed_in": "r²SCAN+rVV10", "starting_structure": "a calculated one from the Alexandria database"}, "values": {"filled_shells": {"Ba 5p": {"electrons_per_atom": 6.0, "centre_eV": -12.85, "lower_mark_eV": -13.5, "upper_mark_eV": -12.1}, "Bi 6s": {"electrons_per_atom": 2.0, "centre_eV": -10.24, "lower_mark_eV": -13.3, "upper_mark_eV": -4.2}, "Bi 6p": {"electrons_per_atom": 2.2, "centre_eV": null, "lower_mark_eV": null, "upper_mark_eV": -1.6}, "B 2p": {"electrons_per_atom": 2.3, "centre_eV": null, "lower_mark_eV": null, "upper_mark_eV": -2.2}, "Se 4p": {"electrons_per_atom": 4.6, "centre_eV": -2.29, "lower_mark_eV": -5.4, "upper_mark_eV": -0.6}}, "shares_within_0.3_eV_of_the_valence_band_top_percent": {"Se 4p": 91, "Ba 5d": 3, "Bi 6p": 2, "Bi 6s": 1, "B 2p": 1, "the rest": 2}, "shares_within_0.3_eV_of_the_conduction_band_bottom_percent": {"Bi 6p": 59, "Se 4p": 22, "Ba 5d": 7, "B 2p": 1, "the rest": 10}, "shares_of_the_highest_filled_state_percent": {"Se 4p": 94, "B 2p": 2, "Bi 6p": 2, "Ba 5d": 1, "the rest": 1}, "shares_of_the_lowest_empty_state_percent": {"Bi 6p": 64, "Se 4p": 18, "Ba 5d": 11, "B 2p": 1, "the rest": 6}}, "ground_state": {"method": "r²SCAN+rVV10", "program": "our DFT code", "energy_above_hull_meV_per_atom": 42, "magnetic_order": "none"}, "notes_on_the_results": {"notes": ["Part of Bi 6p lies far down, among the s bands, which pull its lower mark down to −10.2 eV, and can pull its centre too, which comes out at −3.64 eV, so neither is given as a value.", "Part of B 2p lies far down, among the s bands, which pull its lower mark down to −13.0 eV, and can pull its centre too, which comes out at −6.09 eV, so neither is given as a value.", "The highest energy at which Ba 5p holds most of the states is −12.68 eV, with no empty range between that and the next filled states."]}, "run_times": {"this_property": ["Our DFT code, r²SCAN+rVV10 single point with density of states, 2 runs (14 atoms, 48 k-points, 567-point k-mesh for the density of states): 41 to 55 s each on 16 vCPUs (AMD EPYC).", "Of these, the runs added for the analysis of the shells (methods run: r²SCAN+rVV10) used 15 vCPU-minutes.", "Of these, the runs added for the analysis of the band edges (methods run: r²SCAN+rVV10) used 11 vCPU-minutes.", "A calculation may also rest on runs that weren't added for it."]}}